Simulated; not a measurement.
{"material": "amorphous SiO₂/largely crystalline HfO₂ with an oxide layer of 75% Mg and 25% La", "family": "dipole layers between amorphous silica and largely crystalline hafnia", "design": {"dopant": "La", "codopant": "Mg", "share": 75}, "added_cations_1e14_per_cm2": {"La": 1.81, "Mg": 5.44}, "method": "Learned potentials made this structure. NEP89 quenched the two films, and PET-MAD relaxed them, and then, with every mass set to 25 u, melted the middle of the stack at 5000 K, held it at 3200 K for 4.5 ps, cooled it to 1400 K in 9 ps and then to 100 K, and relaxed it. r²SCAN at 500 eV (PAW, Γ point, dipole correction) then relaxed it for up to 12 steps, towards 0.12 eV/Å. Atoms tagged 0 stayed where the potentials put them, and those tagged 2 moved as one body. The undoped stacks' and crystalline oxides' values were calculated beforehand in the DFT code, with the same PAW files. A threshold shift is the vacuum step of a blank, which is the same stack with a layer of HfO₂, less this stack's.", "check_against_measurements": "This method missed its check: for six elements, differences between mean shifts were 0.32 V off, where 0.25 was allowed and predicting no change gives 0.44. That supports a large change's direction, and not its size. The other quantities are unchecked.", "limits": "There is no silicon channel, gate metal or fixed charge, and the layer was put at the interface by hand. The potentials have no explicit long-range electrostatics. PET-MAD's energies favour large dipoles more than r²SCAN's do, so it probably exaggerates differences between layers. The slab's free faces can set its gap. The melt's height is fixed by an assumed volume for each oxide, which the added thickness mostly repeats.", "note": "This is one small glass. Its step scatters from glass to glass by 0.6 to 1.2 V, depending on the layer, so only the mean of many is a prediction. A state's shares are as the DFT code divides it among the atoms, and another division would give other shares.", "zero_of_the_shifts": "The blank only adds HfO₂ to HfO₂, which should shift nothing, yet its vacuum step lies 0.26 ± 0.05 V from that of the stack with no layer, for an unknown cause. So the zero of these shifts is unsure by about that much, and those from the blank were mostly more negative than the measured ones.", "threshold_shift_of_all_cells_V": {"mean": -0.414, "standard_error": 0.083, "cells": 127, "mean_from_the_stack_with_no_layer": -0.152}, "r2SCAN": {"vacuum_step_hafnia_less_silica_eV": -1.079, "slab_gap_eV": 4.119, "highest_filled_state_shares": {"O": 0.94, "Si": 0.01, "Hf": 0.04, "La": 0.0, "Mg": 0.01}, "lowest_empty_state_shares": {"O": 0.4, "Si": 0.0, "Hf": 0.6, "La": 0.0, "Mg": 0.0}, "threshold_shift_V": -0.779, "largest_force_left_eV_per_angstrom": 0.248, "dopants": {"La": {"effective_coordination_number": 4.34, "oxygen_bond_angstrom": 2.387, "share_of_its_oxygens_on_Si": 0.5, "share_of_its_oxygens_on_Hf": 0.5}, "Mg": {"effective_coordination_number": 3.97, "oxygen_bond_angstrom": 1.997, "share_of_its_oxygens_on_Si": 0.67, "share_of_its_oxygens_on_Hf": 0.28}}, "Si_O_Si_bridges": 41, "oxygens_on_one_Si": 13, "O_O_bonds": 0}, "structure_from_the_learned_potentials": {"cell_angstrom": [10.5, 10.5, 29.0], "elements": "O O Si O Si O O O O O Si Si O O O O O O O Si O O Si O O O O O Si O O O O Si O Si O Si O O Si O O O Si O O O Si O Si Si Si Si Si O O O O O O O O O Si Si Si Si O Si O Si Hf O O O Hf Hf O O O O O O Hf Hf O O O O O O O O O O O O O O O Hf Hf O O Hf Hf O O Hf Hf O O O Hf O O Hf Hf Hf O Hf O O O O O Hf O O Hf Hf O Hf O O O O Hf Hf O O Hf Hf O O O O La Mg Mg La Mg O O O O Mg Mg O Mg", "tags": "00010011011110000011101100110101000001010110010010111111110011111000000011221221212122212111122122222211211112222122112211212112221121111212111211111111111111111", "positions_angstrom": [[3.497, 2.172, 6.566], [4.709, 10.22, 8.893], [0.591, 2.062, 8.928], [7.409, 2.508, 9.707], [2.102, 1.363, 6.576], [1.678, 7.81, 5.468], [0.924, 2.214, 10.521], [3.25, 3.509, 11.544], [9.574, 1.588, 8.584], [8.78, 0.435, 10.728], [7.033, 4.032, 10.0], [1.084, 6.972, 11.466], [5.952, 3.998, 11.202], [1.025, 2.388, 5.91], [9.637, 4.157, 6.659], [4.038, 8.484, 6.12], [7.383, 0.137, 8.535], [5.687, 0.768, 6.726], [4.686, 8.268, 11.012], [4.501, 4.514, 11.744], [0.046, 6.071, 10.546], [10.448, 8.305, 9.201], [4.603, 1.01, 9.92], [8.439, 4.712, 10.395], [1.365, 6.654, 7.848], [8.922, 6.267, 8.279], [8.182, 7.265, 10.668], [2.303, 7.474, 10.174], [2.509, 8.99, 6.226], [8.636, 8.683, 12.637], [2.26, 10.498, 5.701], [3.184, 1.074, 10.693], [4.19, 7.248, 8.496], [8.236, 1.189, 9.403], [9.948, 6.637, 5.933], [6.011, 10.142, 7.867], [7.526, 5.428, 6.239], [3.972, 7.169, 10.089], [5.747, 3.474, 6.641], [7.187, 0.969, 13.366], [4.978, 2.168, 7.18], [8.6, 5.931, 13.027], [1.539, 5.91, 12.521], [4.911, 2.234, 8.823], [9.001, 5.64, 6.787], [6.404, 7.361, 12.809], [5.216, 6.1, 6.601], [1.629, 1.094, 8.124], [4.06, 6.107, 14.381], [0.963, 3.523, 8.288], [5.051, 8.244, 12.611], [9.075, 6.126, 9.874], [5.62, 0.804, 12.778], [2.271, 2.182, 11.503], [7.982, 7.261, 12.361], [4.181, 5.74, 10.725], [4.749, 4.974, 13.3], [0.606, 8.427, 11.907], [6.573, 4.87, 8.693], [2.074, 9.091, 7.778], [4.701, 1.889, 13.443], [5.706, 0.919, 11.123], [9.585, 0.361, 13.948], [5.201, 9.757, 13.105], [8.08, 0.346, 14.688], [6.244, 4.941, 7.086], [4.938, 7.596, 7.128], [1.471, 7.997, 8.774], [6.199, 8.6, 7.4], [1.042, 6.544, 6.249], [1.518, 5.007, 5.966], [0.704, 3.779, 6.685], [9.974, 8.921, 19.305], [1.454, 2.901, 18.834], [6.373, 6.534, 21.717], [9.873, 4.011, 21.527], [6.202, 3.894, 19.45], [8.123, 5.419, 22.009], [8.119, 9.298, 23.463], [8.075, 10.363, 19.726], [6.373, 4.01, 21.525], [8.114, 4.892, 19.834], [2.872, 6.534, 21.718], [1.043, 0.04, 19.85], [4.622, 5.42, 22.009], [1.121, 0.172, 21.995], [8.126, 6.859, 23.529], [9.565, 2.194, 18.503], [9.872, 1.291, 21.709], [2.871, 0.258, 17.967], [8.094, 7.796, 19.718], [8.146, 1.526, 15.836], [6.377, 5.08, 17.827], [4.62, 9.299, 23.467], [4.623, 6.858, 23.532], [1.122, 5.18, 19.943], [6.37, 9.262, 21.513], [4.621, 4.045, 23.478], [9.873, 6.537, 21.707], [4.62, 1.603, 23.524], [9.873, 9.265, 21.511], [6.373, 8.009, 23.099], [4.78, 6.381, 17.752], [4.714, 10.389, 19.896], [2.872, 9.26, 21.513], [8.122, 6.372, 18.245], [10.097, 3.94, 19.349], [10.241, 4.76, 15.018], [9.424, 3.087, 13.236], [1.121, 5.419, 22.008], [9.873, 8.007, 23.094], [1.123, 4.045, 23.48], [1.122, 1.603, 23.526], [6.56, 7.665, 17.692], [2.872, 8.008, 23.1], [2.872, 1.286, 21.708], [0.336, 7.858, 15.035], [4.785, 1.232, 18.123], [9.872, 2.753, 23.107], [6.372, 2.752, 23.105], [4.382, 2.821, 19.342], [0.959, 1.18, 17.877], [8.121, 4.045, 23.481], [4.528, 2.18, 16.486], [2.871, 4.01, 21.524], [8.257, 6.342, 15.981], [3.13, 5.323, 17.728], [4.621, 0.17, 21.993], [1.118, 6.858, 23.529], [6.372, 1.286, 21.711], [8.141, 0.899, 17.867], [2.856, 4.259, 19.356], [8.122, 1.603, 23.528], [2.794, 9.282, 19.421], [1.295, 8.068, 19.23], [6.76, 2.251, 18.524], [4.359, 8.018, 18.879], [1.121, 9.298, 23.466], [10.338, 6.446, 16.137], [8.122, 0.173, 21.994], [7.577, 9.47, 15.239], [9.69, 7.58, 17.777], [6.378, 9.027, 19.326], [2.872, 2.752, 23.103], [1.725, 1.964, 13.0], [4.694, 5.342, 19.847], [9.688, 5.004, 17.78], [2.864, 5.289, 15.0], [3.212, 2.938, 14.906], [0.218, 1.951, 14.333], [8.861, 1.47, 12.334], [8.098, 4.234, 14.833], [9.492, 9.04, 10.757], [9.922, 10.28, 17.726], [3.914, 7.469, 13.461], [5.101, 6.586, 15.616], [1.197, 1.82, 16.012], [6.874, 7.776, 15.71], [10.275, 8.964, 13.641], [6.297, 10.343, 17.772], [10.4, 4.904, 13.001]]}, "structure_after_r2SCAN": {"cell_angstrom": [10.5, 10.5, 29.0], "elements": "O O Si O Si O O O O O Si Si O O O O O O O Si O O Si O O O O O Si O O O O Si O Si O Si O O Si O O O Si O O O Si O Si Si Si Si Si O O O O O O O O O Si Si Si Si O Si O Si Hf O O O Hf Hf O O O O O O Hf Hf O O O O O O O O O O O O O O O Hf Hf O O Hf Hf O O Hf Hf O O O Hf O O Hf Hf Hf O Hf O O O O O Hf O O Hf Hf O Hf O O O O Hf Hf O O Hf Hf O O O O La Mg Mg La Mg O O O O Mg Mg O Mg", "tags": "00010011011110000011101100110101000001010110010010111111110011111000000011221221212122212111122122222211211112222122112211212112221121111212111211111111111111111", "positions_angstrom": [[3.497, 2.172, 6.566], [4.709, 10.22, 8.893], [0.591, 2.062, 8.928], [7.428, 2.516, 9.755], [2.102, 1.363, 6.576], [1.678, 7.81, 5.468], [0.947, 2.207, 10.513], [3.314, 3.547, 11.259], [9.574, 1.588, 8.584], [8.798, 0.402, 10.684], [7.045, 4.051, 10.016], [1.141, 7.02, 11.449], [5.984, 4.092, 11.247], [1.025, 2.388, 5.91], [9.637, 4.157, 6.659], [4.038, 8.484, 6.12], [7.383, 0.137, 8.535], [5.687, 0.768, 6.726], [4.71, 8.382, 10.98], [4.478, 4.564, 11.698], [0.018, 6.109, 10.604], [10.448, 8.305, 9.201], [4.629, 1.007, 9.914], [8.474, 4.71, 10.366], [1.365, 6.654, 7.848], [8.922, 6.267, 8.279], [8.118, 7.266, 10.597], [2.325, 7.499, 10.152], [2.509, 8.99, 6.226], [8.701, 8.657, 12.565], [2.26, 10.498, 5.701], [3.216, 1.05, 10.692], [4.19, 7.248, 8.496], [8.236, 1.189, 9.403], [9.948, 6.637, 5.933], [6.011, 10.142, 7.867], [7.526, 5.428, 6.239], [4.001, 7.25, 10.089], [5.747, 3.474, 6.641], [7.318, 0.968, 13.287], [4.978, 2.168, 7.18], [8.619, 5.933, 12.919], [1.663, 5.9, 12.407], [4.911, 2.234, 8.823], [9.001, 5.64, 6.787], [6.43, 7.42, 12.774], [5.216, 6.1, 6.601], [1.629, 1.094, 8.124], [4.002, 6.27, 14.33], [0.963, 3.523, 8.288], [5.102, 8.347, 12.576], [9.068, 6.148, 9.867], [5.736, 0.866, 12.732], [2.347, 2.235, 11.425], [7.996, 7.262, 12.284], [4.264, 5.852, 10.749], [4.444, 4.985, 13.296], [0.689, 8.485, 11.854], [6.573, 4.87, 8.693], [2.074, 9.091, 7.778], [4.849, 2.029, 13.307], [5.769, 0.906, 11.076], [9.808, 0.439, 13.677], [5.286, 9.841, 13.118], [8.36, 0.389, 14.491], [6.244, 4.941, 7.086], [4.938, 7.596, 7.128], [1.471, 7.997, 8.774], [6.199, 8.6, 7.4], [1.042, 6.544, 6.249], [1.518, 5.007, 5.966], [0.704, 3.779, 6.685], [10.558, 8.66, 18.935], [1.978, 2.668, 18.482], [6.909, 6.338, 21.332], [10.409, 3.815, 21.142], [6.754, 3.71, 19.064], [8.659, 5.223, 21.624], [8.655, 9.102, 23.078], [8.556, 10.2, 19.398], [6.909, 3.814, 21.14], [8.657, 4.722, 19.44], [3.408, 6.338, 21.333], [1.568, -0.175, 19.474], [5.158, 5.224, 21.624], [1.657, -0.025, 21.61], [8.662, 6.663, 23.144], [10.093, 1.938, 18.245], [10.408, 1.095, 21.324], [3.384, 0.069, 17.595], [8.672, 7.658, 19.271], [8.536, 1.56, 15.625], [6.91, 4.85, 17.399], [5.156, 9.103, 23.081], [5.159, 6.662, 23.147], [1.662, 4.967, 19.525], [6.906, 9.066, 21.128], [5.157, 3.849, 23.093], [10.409, 6.34, 21.322], [5.156, 1.407, 23.138], [10.409, 9.069, 21.126], [6.909, 7.813, 22.714], [5.296, 6.147, 17.46], [5.23, 10.198, 19.524], [3.408, 9.064, 21.127], [8.719, 6.201, 17.809], [10.617, 3.751, 18.947], [10.659, 4.554, 14.659], [9.458, 3.133, 13.012], [1.657, 5.223, 21.622], [10.409, 7.811, 22.709], [1.659, 3.849, 23.094], [1.658, 1.407, 23.14], [7.034, 7.438, 17.378], [3.408, 7.812, 22.715], [3.408, 1.09, 21.322], [0.571, 7.736, 14.734], [5.3, 1.046, 17.782], [10.408, 2.556, 22.722], [6.908, 2.556, 22.72], [4.94, 2.595, 19.05], [1.445, 0.944, 17.572], [8.657, 3.849, 23.096], [4.956, 2.041, 16.185], [3.407, 3.814, 21.139], [8.702, 6.275, 15.713], [3.838, 4.79, 17.257], [5.157, -0.026, 21.608], [1.654, 6.662, 23.144], [6.908, 1.09, 21.326], [8.652, 0.68, 17.581], [3.394, 3.976, 18.994], [8.658, 1.407, 23.142], [3.349, 9.095, 19.052], [1.883, 7.845, 18.949], [7.273, 2.052, 18.178], [4.871, 7.799, 18.573], [1.657, 9.102, 23.08], [11.153, 6.201, 15.736], [8.658, -0.023, 21.609], [8.067, 9.477, 15.126], [10.431, 7.207, 17.48], [6.89, 8.823, 18.971], [3.408, 2.556, 22.718], [1.906, 2.148, 12.95], [5.224, 5.149, 19.459], [10.135, 4.675, 17.299], [2.688, 5.802, 15.117], [3.43, 2.984, 14.923], [0.373, 2.148, 14.191], [8.973, 1.53, 12.18], [8.386, 4.19, 14.839], [9.542, 9.068, 10.742], [10.417, 10.025, 17.372], [3.927, 7.611, 13.403], [5.259, 6.524, 15.394], [1.534, 1.738, 15.762], [7.356, 7.728, 15.434], [10.342, 8.987, 13.58], [6.796, 10.14, 17.435], [10.416, 4.875, 12.674]]}, "run_times": ["melt and quench of 2 cells with the learned potential PET-MAD, 64 runs (161 atoms): 1,964 to 5,217 s each on 4 vCPUs (AMD EPYC, Intel Xeon).", "r²SCAN relaxation, 127 runs (161 atoms): 102 to 968 s each on 16 vCPUs (AMD EPYC, Intel Xeon).", "HSE06 single point, 4 runs (161 atoms): 380 to 702 s each on 16 vCPUs (AMD EPYC, Intel Xeon)."]}